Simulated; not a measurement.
{"material": "amorphous Si₈₄Ba₆Al₅B₅ oxynitride with 22% N", "nominal_atomic_percent": {"Al": 1.85, "B": 1.85, "Ba": 2.22, "N": 13.86, "O": 49.14, "Si": 31.08}, "how_its_cells_were_made": "The learned potential PET-MAD-S 1.6 cooled 6 melts of about 99 atoms (starting temperature 4300 to 4500 K) at 120 K/ps, with its pressure corrected to DFT's, to 45% of their starting temperature, and then to 300 K in a few ps. VASP, in r²SCAN+rVV10 without spin, then relaxed each glass's atoms and volume at 0 K. Springs kept the hot anions from pairing. So fast a quench leaves more disorder than a real glass has, and the composition may really crystallise or unmix.", "caution": "Some of these results are doubtful; see the notes after them.", "cell": "Number 5 of 6. One cell's values scatter about the glass's.", "atoms_in_the_cell": {"Al": 2, "B": 2, "Ba": 2, "N": 14, "O": 49, "Si": 31}, "structure": {"method": "A learned potential's quench, last relaxed in r²SCAN+rVV10 by our DFT code.", "cubic_cell_side_angstrom": 11.322, "positions_angstrom": {"Al": [[10.3, 10.45, 8.43], [0.03, 1.96, 9.23]], "B": [[6.95, 2.22, 1.13], [1.5, 7.89, 1.06]], "Ba": [[2.02, 2.17, 1.41], [3.76, 9.69, 8.42]], "N": [[1.26, 4.92, 7.53], [1.92, 7.94, 2.36], [6.5, 2.71, 2.43], [3.72, 3.61, 8.45], [6.35, 8.79, 4.05], [10.48, 9.21, 7.06], [2.23, 10.74, 2.95], [1.15, 7.93, 11.15], [2.9, 0.89, 7.96], [0.12, 0.5, 8.21], [2.16, 3.28, 4.08], [10.71, 2.79, 1.05], [9.61, 7.31, 11.23], [4.81, 7.36, 1.79]], "O": [[6.08, 0.2, 9.44], [3.28, 5.7, 3.49], [8.84, 9.72, 1.04], [4.83, 10.14, 2.21], [8.52, 7.41, 3.25], [11.13, 9.68, 2.34], [4.41, 10.56, 4.79], [9.56, 0.55, 2.16], [5.75, 7.72, 8.93], [4.26, 1.2, 3.09], [4.79, 8.5, 6.53], [4.64, 6.23, 10.65], [6.12, 2.78, 9.54], [8.37, 8.16, 5.71], [5.98, 5.16, 8.58], [0.23, 1.68, 3.36], [4.0, 8.27, 3.9], [7.11, 6.37, 0.41], [9.19, 2.78, 3.43], [6.24, 1.58, 4.91], [10.32, 6.52, 6.69], [6.84, 5.42, 3.36], [9.16, 5.11, 4.55], [8.05, 2.64, 0.52], [6.84, 9.75, 7.85], [9.87, 2.47, 9.82], [1.57, 2.48, 9.85], [6.09, 1.35, 0.5], [10.95, 3.29, 5.33], [3.6, 6.28, 8.22], [8.77, 11.08, 8.98], [3.95, 1.6, 10.35], [9.15, 4.69, 10.79], [5.19, 4.79, 1.37], [8.35, 2.96, 5.88], [4.84, 3.71, 3.88], [0.75, 8.98, 4.67], [7.56, 8.93, 10.27], [1.22, 1.26, 5.78], [11.29, 6.85, 9.01], [8.84, 9.91, 3.7], [3.59, 4.85, 6.0], [8.43, 7.63, 8.18], [1.71, 10.19, 6.77], [10.33, 9.26, 10.01], [5.97, 3.17, 6.92], [1.34, 7.62, 6.87], [7.29, 0.9, 7.15], [9.03, 5.37, 1.88]], "Si": [[5.31, 8.7, 2.71], [9.52, 3.14, 11.24], [11.05, 7.68, 10.32], [0.88, 2.42, 4.71], [2.98, 2.14, 9.05], [3.37, 7.15, 2.85], [8.99, 8.88, 11.01], [5.43, 3.65, 8.35], [1.21, 9.48, 3.18], [9.45, 3.53, 4.83], [7.31, 11.22, 8.39], [4.97, 6.31, 9.06], [0.45, 6.35, 7.5], [9.44, 7.86, 6.9], [10.23, 2.01, 2.44], [5.47, 2.09, 3.62], [5.94, 4.28, 2.7], [8.04, 8.61, 4.22], [5.57, 1.48, 10.3], [7.17, 8.45, 8.76], [9.64, 10.3, 2.34], [3.81, 10.95, 3.3], [8.44, 5.81, 3.3], [4.97, 9.07, 5.12], [8.73, 5.93, 0.38], [1.49, 0.48, 7.18], [2.9, 4.9, 7.54], [0.7, 9.01, 6.3], [7.01, 2.17, 6.23], [5.51, 6.24, 0.67], [3.26, 4.38, 4.5]]}}, "density": {"method": "The volume that VASP's r²SCAN+rVV10 gave after the learned potential's quench.", "known_error": "It was 4% from the measured density (root mean square) in 45 oxide glasses and dense films.", "g_per_cm3": 2.52}, "thermal_conductivity": {"method": "Calculated by the harmonic theory of Allen and Feldman, in r²SCAN+rVV10 without spin, by our plane-wave PAW DFT code. That relaxed the cell's atoms again at its volume, to 0.003 eV/Å, and found its force constants by perturbation theory, at 500 eV and Γ. They were interpolated to 4×4×4 wavevectors, with the long-ranged forces of the Born charges. A mode's diffusivity sums its couplings to the others by the heat flux, and we gave that sum's delta function a Gaussian's standard deviation of 1.5 meV, which is four spacings of the lower half of the modes. The modes have Bose–Einstein statistics, and the structure is frozen at every temperature. Anharmonicity, the long free paths of sound waves, any electrons' heat and a film's interfaces are left out.", "known_error": "It usually reads low, and it failed its check on films. For about 55 bulk oxide glasses at room temperature, it gave a median 0.8 of the measured value, and 0.65 to 1.1 for eight in ten. About a quarter of those were measured as diffusivities, which we multiplied by our own heat capacities. For 19 oxide and nitride films the median was 0.8 too, but that range was 0.5 to 1.6, and it predicted the changes between one laboratory's films no better than assuming none. In–Zn and In–Ga–Zn oxides read 0.45 to 0.75, and no oxide of Hf or Zr could be checked. Other temperatures are nearly unchecked, and the cold values can be much lower still, as Si₃N₄'s was at 100 K.", "at_300_k_w_per_m_k": 0.883, "along_x_y_and_z_at_300_k_w_per_m_k": [0.873, 0.888, 0.887], "by_temperature_w_per_m_k": {"100 K": 0.414, "150 K": 0.595, "200 K": 0.722, "250 K": 0.814, "300 K": 0.883, "400 K": 0.976, "500 K": 1.03, "600 K": 1.07}}, "dielectric_response": {"method": "Perturbation theory in r²SCAN+rVV10 by our DFT code, on a shifted 2×2×2 mesh, with the ions' part from the harmonic modes at Γ. One soft mode can dominate that part in a cell.", "known_error": "These weren't themselves checked against measurements. In 356 oxide cells both constants were a median 2% above those of a method in VASP, whose static constant erred by about 25% against measured oxides. That one was 1.6 to 1.8 times too high for five of nine films with much La or Zr, and only 0.4 to 0.6 of the four highest measured constants, those of Nb₂O₅, SrTa₂O₆, LaLuO₃ and a bismuth borate.", "electronic_dielectric_constant": 2.51, "static_dielectric_constant": 5.41, "mean_born_charges_e": {"Al": 2.51, "B": 1.9, "Ba": 2.56, "N": -1.98, "O": -1.73, "Si": 3.18}}, "notes_on_the_results": {"caution": ["In this cell, as last relaxed in r²SCAN+rVV10 by our DFT code, boron has only two neighbours within 2 Å at 1 of 2 sites. The learned potential's fast quench often leaves such atoms, which a real glass needn't have. In r²SCAN+rVV10, cells with them typically have a harmonic mode at 1,800 to 2,100 cm⁻¹, which cells without them lack."]}, "run_times": ["r²SCAN+rVV10 relaxation, perturbation theory with a field and Allen–Feldman sums in our DFT code (100 atoms): 480 s on 16 vCPUs (AMD EPYC)."]}